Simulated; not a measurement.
{"formula": "YVS3", "space_group": "Pnma", "property": "magnetic ordering temperature, exchange couplings and magnons", "method": {"name": "r²SCAN fit to collinear orders' energies, with a classical Monte Carlo", "program": "The DFT code and UppASD 6.0.2", "known_error": "On insulators in our tests, it came within a quarter of the measured ordering temperature for 8 of 17, and was mostly too high."}, "notes": ["The couplings are from the energies of collinear orders, with the relaxed crystal held. 20 runs were made, in cells of up to 40 atoms. The k-meshes have 32 to 72 points.", "The Curie–Weiss temperature is much rougher than an ordering temperature, and can have the wrong sign where couplings compete.", "A coupling's neighbours are the number of such pairs that an atom of its first site has, on average.", "With the same couplings, quantum spins S would have mean-field and Curie–Weiss temperatures (S + 1)/S times as large as these classical ones.", "The remaining notes are on the crystal's structure and ground state.", "r²SCAN can choose the wrong magnetic order, or give one to a crystal that really has none."], "caution": "Some of these results are doubtful; see the notes after them.", "structure": {"cell": {"a": 6.804, "b": 9.085, "c": 6.239}, "sites": [["Y", "4c", 0.1023, 0.25, 0.4586], ["V", "4a", 0, 0, 0], ["S", "4c", 0.4697, 0.25, 0.6301], ["S", "8d", 0.1868, 0.56, 0.6747]], "relaxed_in": "r²SCAN", "starting_structure": "a calculated one from the Alexandria database"}, "values": {"curie_temperature_K": 149, "mean_field_temperature_K": 194, "curie_weiss_temperature_K": 194, "model_keeps_the_order": true, "magnon_bandwidth_meV": 82, "spin_wave_stiffness_meV_Å2": 214, "exchange_stiffness_pJ_per_m": 1.8, "mean_spins_with_what_they_induce_μB": {"V": 2.0}, "chief_couplings": [{"pair": "V–V", "distance_Å": 4.54, "neighbours": 2, "J_meV": 7.11}, {"pair": "V–V", "distance_Å": 4.62, "neighbours": 4, "J_meV": 6.43}, {"pair": "V–V", "distance_Å": 6.48, "neighbours": 4, "J_meV": 1.04}, {"pair": "V–V", "distance_Å": 6.48, "neighbours": 4, "J_meV": 0.65}, {"pair": "V–V", "distance_Å": 6.8, "neighbours": 2, "J_meV": 1.06}, {"pair": "V–V", "distance_Å": 7.72, "neighbours": 4, "J_meV": 0.16}, {"pair": "V–V", "distance_Å": 8.18, "neighbours": 4, "J_meV": 0.15}]}, "ground_state": {"method": "r²SCAN", "program": "dft", "energy_above_hull_meV_per_atom": 31, "magnetic_order": "ferromagnetic"}, "notes_on_the_results": {"notes": ["They are fitted to E = −Σ J e·e over pairs of unit vectors, so a positive J favours parallel spins. There are 9 couplings, out to 9.1 Å, which take in those of longer bonds. Of the couplings, 2 are too small to tell from none, and taken as none. The fit misses the energies by 0.47 meV per spin, where those energies span 42 meV per spin. With only 7 of the couplings it misses by 0.57, so the others may be standing in for something else, and the results are rough.", "All of one atom's couplings add up to: V +50.0 meV.", "In the model this order is stable against every small turn, so no spiral, canting or other order lies lower.", "The magnons are from linear spin-wave theory without anisotropy. Their stiffness is the geometric mean of three principal values that run from 170 to 250 meV Å².", "The remaining notes are on the crystal's structure and ground state.", "Calculated moments can open a gap as narrow as this crystal's in one that is really a metal, as r²SCAN's do in TaSe₂, though a real gap may also be wider."]}, "run_times": {"this_property": ["r²SCAN single point, 20 runs (spin-polarised): from 14 s (20 atoms, 72 k-points) to 44 s (40 atoms, 32 k-points) on 16 vCPUs (AMD EPYC), summing to 9.7 min.", "UppASD, classical Heisenberg Monte Carlo temperature scan with the model's ground state and spin waves (4 spins and 48 couplings per cell, supercells of some thousands of spins): 21 s on 16 vCPUs (AMD EPYC).", "Together these used 2.7 vCPU-hours."]}}